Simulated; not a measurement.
{"material": "amorphous Ni₈₁Zr₁₉", "nominal_atomic_percent": {"Ni": 81.0, "Zr": 19.0}, "how_its_cells_were_made": "The learned potential PET-MAD-S 1.6 cooled 6 melts of about 100 atoms (starting temperature 1700 to 1900 K) at 13 to 15 K/ps, with its pressure corrected to DFT's, to 45% of their starting temperature, and then to 300 K in a few ps. VASP, in r²SCAN at one k-point, with collinear spin from a ferromagnetic start, then relaxed each glass's atoms and volume at 0 K. So fast a quench leaves more disorder than a real glass has, and the composition may really crystallise or unmix.", "cell": "Number 1 of 6. One cell's values scatter about the glass's.", "atoms_in_the_cell": {"Ni": 81, "Zr": 19}, "structure": {"method": "A learned potential's quench, relaxed in r²SCAN by VASP.", "cubic_cell_side_angstrom": 10.796, "positions_angstrom": {"Ni": [[7.35, 3.27, 5.01], [4.31, 10.32, 1.67], [6.67, 3.57, 1.23], [10.53, 8.78, 7.36], [5.72, 6.88, 4.74], [4.86, 7.59, 9.32], [5.33, 8.46, 0.66], [0.1, 4.8, 1.6], [6.88, 7.28, 2.46], [2.78, 2.89, 9.38], [8.3, 8.25, 6.91], [8.75, 4.25, 0.4], [8.64, 10.39, 0.78], [5.2, 10.64, 3.95], [9.65, 3.69, 9.1], [3.51, 1.26, 0.18], [7.53, 8.45, 0.36], [10.6, 2.84, 0.3], [6.52, 3.47, 7.39], [9.51, 6.62, 8.43], [0.65, 2.28, 8.42], [7.49, 2.54, 9.58], [5.22, 4.65, 5.41], [10.16, 0.77, 5.0], [10.34, 4.87, 7.2], [9.61, 4.78, 4.86], [0.41, 7.9, 9.54], [9.14, 9.03, 9.42], [0.02, 9.29, 0.84], [4.92, 5.57, 2.65], [5.5, 3.69, 9.69], [0.77, 0.32, 6.88], [8.95, 8.6, 2.49], [7.73, 4.88, 9.08], [1.9, 8.46, 2.45], [5.67, 5.63, 8.17], [8.41, 6.99, 4.31], [1.16, 7.01, 0.78], [3.19, 10.78, 6.2], [3.19, 6.25, 4.39], [5.6, 3.38, 3.25], [3.62, 6.64, 0.61], [7.33, 7.25, 8.99], [4.7, 10.19, 10.03], [4.26, 8.74, 5.46], [0.32, 9.97, 3.29], [1.66, 2.7, 1.78], [4.24, 9.42, 7.89], [6.84, 1.45, 3.09], [10.55, 0.87, 1.65], [2.56, 7.15, 9.31], [1.98, 0.21, 1.83], [1.03, 4.15, 3.72], [9.66, 9.15, 4.96], [0.56, 3.13, 5.85], [6.72, 9.77, 2.23], [8.79, 0.11, 3.16], [1.23, 1.16, 10.54], [2.87, 4.03, 5.56], [4.19, 3.82, 7.51], [2.03, 8.99, 7.84], [5.64, 10.53, 6.4], [2.33, 5.56, 2.23], [3.96, 1.6, 2.63], [7.01, 5.15, 3.76], [7.2, 1.17, 7.58], [2.95, 10.15, 3.81], [10.1, 6.96, 5.94], [1.86, 4.4, 7.65], [3.35, 3.74, 3.42], [8.46, 1.94, 1.11], [2.56, 0.43, 8.65], [0.46, 10.2, 9.16], [2.56, 2.14, 6.9], [9.09, 10.58, 7.05], [3.69, 5.17, 9.47], [1.16, 5.64, 5.53], [5.9, 7.85, 7.03], [7.68, 0.82, 5.27], [1.03, 6.78, 7.58], [8.75, 5.51, 2.41]], "Zr": [[7.07, 9.11, 4.75], [4.98, 2.04, 5.31], [9.47, 2.85, 3.25], [4.83, 1.47, 8.44], [3.59, 6.49, 6.92], [1.73, 1.51, 4.26], [6.83, 9.7, 8.73], [3.88, 3.76, 0.91], [2.49, 9.26, 10.71], [9.37, 6.85, 0.29], [1.56, 8.69, 5.38], [1.0, 4.98, 9.92], [6.14, 1.09, 0.65], [4.34, 8.06, 2.92], [0.08, 6.81, 3.31], [7.64, 5.7, 6.47], [9.12, 2.57, 6.74], [9.42, 0.95, 9.57], [6.18, 5.95, 0.24]]}}, "density": {"method": "The volume that VASP's r²SCAN gave after the learned potential's quench.", "known_error": "Against 31 measured amorphous metals it was 3% high on average, and its root-mean-square error in a change was 9%.", "g_per_cm3": 8.56}}